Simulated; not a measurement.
{"formula": "Ba5Sr24", "space_group": "R3m", "property": "magnetic ground state among collinear orders", "method": {"name": "r²SCAN", "program": "dft", "known_error": "On metals with no moment on V to Ni or in an f shell in our tests, it told rightly whether a magnet has a net moment or is an antiferromagnet in 4 of 7, gave moments to 7 of 18 that have no magnetic order, and made weak magnets' moments several times too large. Its competing phases and elements may have used any of our builds. Put on one zero, their energies agreed within 0.13 meV per atom in nine of ten, but about one magnetic run in fifty ended in another state."}, "notes": ["The moments are spins alone, and a site's is that within a sphere whose radius is about 0.4 of its atom's shortest bond.", "A label such as Ba1 counts that element's sites, in the structure's order.", "The polarisation is averaged over about 0.1 eV."], "caution": "Some of these results are doubtful; see the notes after them.", "values": {"magnetic_order": "ferrimagnetic", "kind_of_order_is_decided_in_this_method": false, "net_moment_μB_per_formula_unit": 0.0, "site_moments_μB": {"Ba1": 0.14, "Ba3": -0.08, "Ba2": -0.04}, "spin_polarisation_at_fermi_level_percent": 2, "list_of_orders": [{"order": "parallel spins on Ba with the smaller Ba opposed", "energy_meV_per_magnetic_atom": -61}, {"order": "spins opposed in 1/3 of the Ba–Ba pairs at 8.07 Å", "energy_meV_per_magnetic_atom": -32}, {"order": "parallel spins", "energy_meV_per_magnetic_atom": 0}, {"order": "no moments", "energy_meV_per_magnetic_atom": 119}]}, "structure": {"cell": {"a": 21.422, "c": 13.155}, "sites": [["Ba", "3a", 0, 0, 0], ["Ba", "3a", 0, 0, 0.357], ["Ba", "9b", 0.1229, 0.8771, 0.874], ["Sr", "9b", 0.104, 0.896, 0.4885], ["Sr", "9b", 0.199, 0.801, 0.1156], ["Sr", "9b", 0.2055, 0.7945, 0.6006], ["Sr", "9b", 0.2694, 0.7306, 0.3563], ["Sr", "18c", 0.0019, 0.1903, 0.1826], ["Sr", "18c", 0.0465, 0.3608, 0.3593]], "relaxed_in": "r²SCAN", "starting_structure": "a calculated one from the Alexandria database"}, "ground_state": {"method": "r²SCAN", "program": "dft", "energy_above_hull_meV_per_atom": 27}, "notes_on_the_results": {"notes": ["By their coarse meshes of k-points, the list's energies can be several meV off.", "The crystal's relaxation began in space group I-43m with 29 atoms in the primitive cell, and didn't keep that symmetry.", "The magnetic order is undecided, since a rougher run with opposed spins, which are slight within the atomic spheres, ended near or below parallel spins and wasn't followed up. The values are for the lowest of the other states. Spins are opposed in all of the Ba1–Ba3 pairs at 4.85 Å. DFT often gives a metal weak moments that the real one lacks, so this one's may not be real.", "No state is clearly lower than this one, of those found from six collinear starts. The list's distances and energies, per magnetic atom, are from rougher runs with fewer k-points, on the structure relaxed from parallel spins. With the two compared states relaxed and with the full k-points, the best other state whose large spins aren't parallel lies 37 meV per magnetic atom higher. One rougher run, whose opposed spins are slight within the atomic spheres, ended 2.3 meV per magnetic atom above parallel spins, and isn't counted among the other states. So parallel spins may lead by less or not at all. The atoms that count as magnetic here are 4/5 of the Ba."]}}